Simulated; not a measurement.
{"material": "Nb₃Sb on Si(001)", "family": "metallic compounds on silicon and germanium", "design": {"semiconductor": "Si", "face": "(001)", "contact": "Nb3Sb"}, "name": "Nb₃Sb on Si(001)", "semiconductor": "Si", "semiconductor_face": "(001)", "contact": "Nb3Sb", "contact_structure": "relaxed from COD 1538942", "contact_space_group": "Pm-3n", "spin": "none, so any magnetic order is left out", "terminating_element": null, "segregated_element": null, "method": "Periodic cells of alternating semiconductor and contact, each with two interfaces and its own orientation of the contact, which takes the strain. The learned potential PET-MAD chose each cell's endings and arrangement. Our DFT code then relaxed all but the semiconductor's middle in r²SCAN (PAW, 480 eV). A barrier joins r²SCAN's Fermi level to the bulk's HSE06 band edges through the electrostatic potential in that middle, with spin–orbit coupling in the valence edge. It and the interface energy are means of the cell's two interfaces. The interface energy is against the bulk semiconductor and the strained contact, whose strain energy is the learned potential's, at the chemical potentials given, which are in the middle of any range that is left free, and against the pure element for any added atoms. That with no reservoir has each cell at the potentials that favour it least, of those that the two crystals allow. A relaxation has settled once its forces are under 0.12 eV/Å and the next step promises under 0.03 eV, or once they are under 0.35 eV/Å and two steps have gained under 0.03 eV.", "check_against_measurements": {"summary": "This method failed its comparison with measurements on such contacts. Against published barriers of 12 compound contacts on Si and Ge, half of them sputtered nitrides and most with one reading, it was 0.30 eV off (root mean square). The difference between two contacts was 0.36 eV off, which is worse than the 0.26 eV of predicting none, and had the right sign in only 7 of 18 pairs that differ by 0.2 eV or more. Three of the nitrides, including the worst miss, had an amorphous layer at the interface, which the calculation lacks, but it fails without them too. SiGe and interface energies are unchecked. So these values are this method's, and aren't known to be a real contact's.", "properties": {}}, "notes": ["with one cell, the barrier is that of the arrangement found, and another search could give a different one", "every interface is clean and at 0 K; the search lets the outer 3 to 4 Å of each crystal mix, which for a reactive metal can take up most or all of the contact, as that may be only 11 Å thick", "the search is short and can miss the lowest arrangement, and the barriers have no image lowering or band bending", "the k-mesh is shifted to leave out the zone's centre, so states at a band's very edge aren't sampled; a negative barrier means that the Fermi level lies in the band, and its size is rough", "VASP supplied the band edges' small steps from the k-mesh to the true extrema, and the spin–orbit shift"], "electron_barrier_eV": 0.4, "hole_barrier_eV": 0.71, "hse06_band_gap_eV": 1.12, "interface_energy_J_per_m2": 0.91, "interface_energy_with_no_reservoir_J_per_m2": 1.11, "values_are": "means over the cells", "cells_without_a_result": 0, "barrier_standard_error_eV": 0.14, "barrier_standard_error_is": "from the 0.14 eV by which such a contact's cells usually scatter", "chemical_potentials_against_the_elements_eV": {"Si": 0.0, "Nb": -0.24, "Sb": -0.73}, "cells": [{"contact_face": "(100)", "contact_strains_percent": [3.0, 3.0], "area_angstrom2": 59.2, "formula": "Nb42Sb12Si68", "electron_barrier_eV": 0.4, "hole_barrier_eV": 0.71, "interface_energy_J_per_m2": 0.91, "k_mesh": [4, 4, 1], "largest_force_eV_per_angstrom": 0.119, "relaxation_settled": true, "thickest_mixed_layer_angstrom": 0.0, "contact_atoms": 54, "contact_atoms_over_3.6_angstrom_from_the_semiconductors": 40, "structure_from_the_learned_potential": {"lattice_angstrom": [[7.693, 0.0, 0.0], [0.0, 7.693, 0.0], [-0.017, -1.938, 40.024]], "species": ["Sb", "Nb", "Nb", "Sb", "Nb", "Nb", "Nb", "Nb", "Nb", "Nb", "Sb", "Nb", "Nb", "Nb", "Si", "Si", "Si", "Si", "Si", "Si", "Si", "Si", "Si", "Si", "Si", "Si", "Si", "Si", "Si", "Si", "Si", "Si", "Si", "Si", "Si", "Si", "Si", "Si", "Si", "Si", "Si", "Si", "Si", "Si", "Si", "Si", "Si", "Si", "Si", "Si", "Si", "Si", "Si", "Si", "Si", "Si", "Si", "Si", "Si", "Si", "Si", "Si", "Si", "Si", "Si", "Si", "Si", "Si", "Si", "Si", "Si", "Si", "Si", "Si", "Si", "Si", "Si", "Si", "Si", "Si", "Si", "Si", "Nb", "Nb", "Nb", "Sb", "Nb", "Nb", "Nb", "Nb", "Nb", "Nb", "Sb", "Nb", "Nb", "Sb", "Nb", "Nb", "Nb", "Nb", "Sb", "Sb", "Nb", "Nb", "Nb", "Nb", "Nb", "Nb", "Sb", "Sb", "Nb", "Nb", "Nb", "Nb", "Nb", "Nb", "Sb", "Sb", "Nb", "Nb", "Nb", "Nb"], "cartesian_positions_angstrom": [[5.779, 3.86, -14.9], [4.8, 6.73, -14.88], [6.755, 0.991, -14.879], [1.931, 0.014, -14.852], [0.992, 2.925, -14.688], [2.874, 4.795, -14.69], [0.068, 5.703, -13.284], [3.79, 2.014, -13.283], [6.638, 2.799, -12.399], [4.908, 4.915, -12.402], [5.776, 7.704, -12.359], [3.03, 6.828, -12.339], [0.826, 0.89, -12.34], [1.931, 3.858, -11.842], [1.043, 6.408, -10.835], [2.811, 1.303, -10.829], [4.425, 2.985, -10.786], [7.123, 4.728, -10.782], [3.739, 5.492, -10.128], [0.128, 2.223, -10.13], [5.791, 5.627, -8.954], [5.766, 2.079, -8.962], [1.924, 1.906, -8.731], [1.934, 5.786, -8.738], [5.77, 7.7, -7.701], [5.772, 3.85, -7.444], [1.926, 3.849, -7.427], [1.923, -0.002, -7.388], [3.852, 3.856, -6.093], [3.908, -0.002, -6.157], [-0.001, 3.837, -6.093], [-0.062, 0.003, -6.158], [3.846, 5.77, -4.76], [3.846, 1.923, -4.76], [0.0, 5.77, -4.76], [0.0, 1.923, -4.76], [5.77, 1.923, -3.4], [5.77, 5.77, -3.4], [1.923, 1.923, -3.4], [1.923, 5.77, -3.4], [5.77, 3.846, -2.04], [5.77, 7.693, -2.04], [1.923, 3.846, -2.04], [1.923, 7.693, -2.04], [0.0, 0.0, -0.68], [0.0, 3.846, -0.68], [3.846, 0.0, -0.68], [3.846, 3.846, -0.68], [0.0, 1.923, 0.68], [0.0, 5.77, 0.68], [3.846, 1.923, 0.68], [3.846, 5.77, 0.68], [1.923, 5.77, 2.04], [1.923, 1.923, 2.04], [5.77, 5.77, 2.04], [5.77, 1.923, 2.04], [1.923, 7.693, 3.4], [1.923, 3.846, 3.4], [5.77, 7.693, 3.4], [5.77, 3.846, 3.4], [3.846, 3.846, 4.76], [3.846, 0.0, 4.76], [0.0, 3.846, 4.76], [0.0, 0.0, 4.76], [3.909, 5.767, 6.157], [3.849, 1.932, 6.093], [7.626, 5.771, 6.158], [7.687, 1.913, 6.094], [1.92, 5.765, 7.382], [1.923, 1.918, 7.424], [5.767, 1.918, 7.445], [5.765, 5.765, 7.701], [1.914, 7.67, 8.729], [1.926, 3.858, 8.73], [5.781, 3.694, 8.956], [5.756, 0.142, 8.958], [3.724, 3.562, 10.13], [0.117, 0.292, 10.132], [4.415, 1.046, 10.783], [7.11, 2.79, 10.784], [1.034, 4.467, 10.83], [2.797, 7.059, 10.83], [1.917, 1.919, 11.849], [0.813, 6.643, 12.339], [3.014, 4.888, 12.342], [5.76, 5.766, 12.373], [6.625, 0.862, 12.404], [4.892, 2.976, 12.401], [3.776, 0.076, 13.283], [0.049, 3.771, 13.286], [2.857, 2.86, 14.689], [0.975, 0.988, 14.69], [1.914, 5.769, 14.856], [6.74, 6.75, 14.884], [4.781, 4.792, 14.887], [5.76, 1.924, 14.904], [7.701, 3.838, 16.078], [3.821, 0.007, 16.079], [0.947, 6.745, 17.424], [4.778, 2.894, 17.438], [1.915, 1.922, 17.373], [5.762, 5.768, 17.444], [6.74, 0.952, 17.439], [2.879, 4.795, 17.425], [7.696, 3.836, 18.696], [3.826, 0.01, 18.696], [2.876, 2.89, 20.012], [6.737, 6.747, 20.013], [5.76, 1.924, 20.015], [1.913, 5.77, 20.015], [0.952, 0.96, 20.015], [4.783, 4.797, 20.015], [7.696, 3.836, 21.33], [3.826, 0.009, 21.33], [0.948, 6.745, 22.605], [4.777, 2.894, 22.591], [1.915, 1.922, 22.654], [5.762, 5.768, 22.585], [6.741, 0.951, 22.59], [2.879, 4.794, 22.604], [7.701, 3.84, 23.946], [3.821, 0.008, 23.947]]}, "structure_relaxed_in_r2scan": {"lattice_angstrom": [[7.693, 0.0, 0.0], [0.0, 7.693, 0.0], [-0.014, -1.934, 40.045]], "species": ["Sb", "Nb", "Nb", "Sb", "Nb", "Nb", "Nb", "Nb", "Nb", "Nb", "Sb", "Nb", "Nb", "Nb", "Si", "Si", "Si", "Si", "Si", "Si", "Si", "Si", "Si", "Si", "Si", "Si", "Si", "Si", "Si", "Si", "Si", "Si", "Si", "Si", "Si", "Si", "Si", "Si", "Si", "Si", "Si", "Si", "Si", "Si", "Si", "Si", "Si", "Si", "Si", "Si", "Si", "Si", "Si", "Si", "Si", "Si", "Si", "Si", "Si", "Si", "Si", "Si", "Si", "Si", "Si", "Si", "Si", "Si", "Si", "Si", "Si", "Si", "Si", "Si", "Si", "Si", "Si", "Si", "Si", "Si", "Si", "Si", "Nb", "Nb", "Nb", "Sb", "Nb", "Nb", "Nb", "Nb", "Nb", "Nb", "Sb", "Nb", "Nb", "Sb", "Nb", "Nb", "Nb", "Nb", "Sb", "Sb", "Nb", "Nb", "Nb", "Nb", "Nb", "Nb", "Sb", "Sb", "Nb", "Nb", "Nb", "Nb", "Nb", "Nb", "Sb", "Sb", "Nb", "Nb", "Nb", "Nb"], "cartesian_positions_angstrom": [[5.775, 3.856, -14.928], [4.768, 6.708, -14.899], [6.782, 1.004, -14.898], [1.929, 0.01, -14.894], [0.976, 2.915, -14.753], [2.881, 4.796, -14.754], [0.029, 5.712, -13.301], [3.825, 1.998, -13.301], [6.665, 2.808, -12.42], [4.881, 4.9, -12.419], [5.773, 7.701, -12.413], [3.022, 6.826, -12.358], [0.833, 0.884, -12.359], [1.927, 3.853, -11.976], [1.05, 6.369, -10.844], [2.803, 1.338, -10.842], [4.446, 2.972, -10.785], [7.102, 4.732, -10.784], [3.734, 5.466, -10.142], [0.119, 2.24, -10.142], [5.776, 5.629, -8.953], [5.769, 2.071, -8.955], [1.933, 1.898, -8.734], [1.916, 5.799, -8.737], [5.77, 7.696, -7.691], [5.771, 3.849, -7.434], [1.924, 3.849, -7.442], [1.924, 0.002, -7.375], [3.849, 3.863, -6.097], [3.913, -0.002, -6.15], [-0.0, 3.831, -6.097], [-0.066, 0.003, -6.15], [3.846, 5.77, -4.76], [3.846, 1.923, -4.76], [0.0, 5.77, -4.76], [0.0, 1.923, -4.76], [5.77, 1.923, -3.4], [5.77, 5.77, -3.4], [1.923, 1.923, -3.4], [1.923, 5.77, -3.4], [5.77, 3.846, -2.04], [5.77, 7.693, -2.04], [1.923, 3.846, -2.04], [1.923, 7.693, -2.04], [0.0, 0.0, -0.68], [0.0, 3.846, -0.68], [3.846, 0.0, -0.68], [3.846, 3.846, -0.68], [0.0, 1.923, 0.68], [0.0, 5.77, 0.68], [3.846, 1.923, 0.68], [3.846, 5.77, 0.68], [1.923, 5.77, 2.04], [1.923, 1.923, 2.04], [5.77, 5.77, 2.04], [5.77, 1.923, 2.04], [1.923, 7.693, 3.4], [1.923, 3.846, 3.4], [5.77, 7.693, 3.4], [5.77, 3.846, 3.4], [3.846, 3.846, 4.76], [3.846, 0.0, 4.76], [0.0, 3.846, 4.76], [0.0, 0.0, 4.76], [3.911, 5.767, 6.149], [3.847, 1.939, 6.097], [7.625, 5.772, 6.149], [7.69, 1.907, 6.096], [1.921, 5.766, 7.374], [1.922, 1.921, 7.441], [5.769, 1.92, 7.434], [5.767, 5.768, 7.689], [1.927, 7.662, 8.732], [1.911, 3.871, 8.735], [5.77, 3.701, 8.952], [5.765, 0.141, 8.955], [3.727, 3.536, 10.139], [0.115, 0.308, 10.142], [4.433, 1.041, 10.781], [7.092, 2.8, 10.784], [1.039, 4.439, 10.84], [2.791, 7.097, 10.841], [1.914, 1.924, 11.973], [0.821, 6.643, 12.357], [3.009, 4.891, 12.356], [5.761, 5.766, 12.41], [6.653, 0.874, 12.416], [4.869, 2.966, 12.417], [3.814, 0.064, 13.297], [0.017, 3.777, 13.298], [2.866, 2.86, 14.75], [0.963, 0.98, 14.75], [1.915, 5.767, 14.892], [6.767, 6.762, 14.895], [4.755, 4.773, 14.895], [5.762, 1.921, 14.925], [7.698, 3.835, 16.08], [3.825, 0.006, 16.08], [0.936, 6.747, 17.437], [4.771, 2.898, 17.443], [1.915, 1.92, 17.415], [5.761, 5.767, 17.456], [6.751, 0.944, 17.444], [2.892, 4.787, 17.437], [7.683, 3.842, 18.71], [3.84, -0.001, 18.711], [2.89, 2.899, 20.02], [6.744, 6.748, 20.02], [5.761, 1.921, 20.02], [1.914, 5.768, 20.02], [0.938, 0.944, 20.021], [4.777, 4.787, 20.021], [7.682, 3.842, 21.329], [3.839, -0.0, 21.329], [0.937, 6.748, 22.604], [4.771, 2.898, 22.597], [1.915, 1.922, 22.626], [5.761, 5.768, 22.585], [6.751, 0.945, 22.597], [2.892, 4.788, 22.604], [7.698, 3.836, 23.962], [3.824, 0.007, 23.961]]}}], "notes_on_the_results": {"notes": ["the search could add or remove atoms at the chemical potentials given, as if from a reservoir, and the interface energy includes what that gained; had the two crystals been their only source, with pure elements left over, the same cells would give 1.11 J/m², or less if those elements reacted in turn"]}, "run_times": ["structure search with the learned potential PET-MAD (122 atoms): 719 s on 16 vCPUs (AMD EPYC).", "r²SCAN relaxation in our DFT code (122 atoms): 69 s on 16 vCPUs (AMD EPYC).", "r²SCAN single point in our DFT code (122 atoms): 365 s on 16 vCPUs (AMD EPYC)."]}